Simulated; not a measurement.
{"formula": "InAsS3", "space_group": "Cmc2_1", "property": "Seebeck coefficient against doping and temperature", "of": {"carriers": "electrons"}, "method": {"name": "Boltzmann equation at a constant relaxation time, on r²SCAN's bands with spin–orbit coupling and without rVV10", "program": "The DFT code and BoltzTraP2 26.3.1", "known_error": "In our only tests with gaps over 1 eV in r²SCAN, on three oxides and TiCoSb, whose gaps reach 2.2 eV, it fell short of all 14 measured coefficients, typically by a third. Our checks add no k-points between the lines that a note describes, so a value can occasionally be off by several times what they show, above all where many bands cross near an edge, as in a supercell."}, "notes": ["Each mass is that of one parabolic band with as many electrons and the same conductivity or Seebeck coefficient. Those are of the electrons alone, and count the undoped crystal's own among them.", "The values without an axis are for grains of all orientations side by side.", "While one sign of carrier conducts, the coefficient depends on how the relaxation time changes with energy, and not on its length. The second set of values has scattering in proportion to the density of states, which in doped crystals missed measurements by more, nearly always falling short, and sometimes had the wrong sign.", "Doping only moves the Fermi level in the static crystal's bands, which is crude at 10²¹ per cm³. Phonon drag and polarons are left out, and whether the crystal can be so doped or so heated isn't calculated.", "The remaining notes are on the crystal's structure and ground state.", "The gap in r²SCAN+rVV10 is typically 20 to 30% too narrow, by our tests."], "caution": "Some of these results are doubtful; see the notes after them.", "values": {"net_doping_per_cm3": [1e+18, 1e+19, 1e+20, 1e+21], "seebeck_coefficient_microvolt_per_K": {"300 K": [-452, -259, -102, -35], "600 K": [-553, -357, -176, -68], "900 K": [-599, -421, -233, -100]}, "seebeck_coefficient_with_scattering_by_density_of_states_microvolt_per_K": {"300 K": [-396, -205, -62, -10], "600 K": [-488, -293, -117, -10], "900 K": [-538, -346, -159, -25]}, "seebeck_coefficient_by_axis_microvolt_per_K": {"a": {"300 K": [-453, -260, -103, -37], "600 K": [-555, -359, -179, -69], "900 K": [-603, -424, -236, -99]}, "b": {"300 K": [-465, -271, -103, 20], "600 K": [-546, -348, -157, 0], "900 K": [-582, -387, -191, -30]}, "c": {"300 K": [-423, -231, -88, -59], "600 K": [-541, -346, -182, -111], "900 K": [-586, -444, -268, -157]}}, "conductivity_over_relaxation_time_1e18_per_ohm_m_s": {"300 K": [0.066, 0.66, 6.3, 47], "600 K": [0.062, 0.62, 6.0, 45], "900 K": [0.059, 0.57, 5.5, 44]}, "conductivity_over_relaxation_time_by_axis_1e18_per_ohm_m_s": {"a": {"300 K": [0.16, 1.6, 15, 120], "600 K": [0.15, 1.5, 14, 120], "900 K": [0.14, 1.4, 14, 110]}, "b": {"300 K": [0.026, 0.26, 2.8, 8.4], "600 K": [0.025, 0.25, 2.4, 8.4], "900 K": [0.022, 0.21, 2.0, 8.1]}, "c": {"300 K": [0.016, 0.15, 1.1, 11], "600 K": [0.012, 0.12, 1.1, 12], "900 K": [0.012, 0.11, 1.1, 12]}}, "undoped_seebeck_coefficient_microvolt_per_K": {"600 K": -286, "900 K": -208}, "undoped_seebeck_coefficient_with_scattering_by_density_of_states_microvolt_per_K": {"600 K": -796, "900 K": -534}, "undoped_seebeck_coefficient_by_axis_microvolt_per_K": {"a": {"600 K": -314, "900 K": -223}, "b": {"600 K": -984, "900 K": -666}, "c": {"600 K": 414, "900 K": 241}}, "undoped_conductivity_over_relaxation_time_1e18_per_ohm_m_s": {"600 K": 0.00018, "900 K": 0.013}, "undoped_conductivity_over_relaxation_time_by_axis_1e18_per_ohm_m_s": {"a": {"600 K": 0.00043, "900 K": 0.03}, "b": {"600 K": 5e-05, "900 K": 0.0032}, "c": {"600 K": 6.7e-05, "900 K": 0.0043}}, "undoped_carriers_of_each_sign_per_cm3": {"600 K": 1900000000000000.0, "900 K": 1.4e+17}, "fermi_level_above_the_conduction_band_bottom_eV": {"300 K": [-0.07, 0.0, 0.1, 0.37], "600 K": [-0.2, -0.07, 0.07, 0.35], "900 K": [-0.35, -0.17, 0.03, 0.33]}, "conductivity_mass_in_electron_masses": {"300 K": [0.42, 0.43, 0.45, 0.6], "600 K": [0.45, 0.45, 0.47, 0.62], "900 K": [0.49, 0.49, 0.51, 0.65]}, "seebeck_mass_in_electron_masses": {"300 K": [0.72, 0.73, 0.8, 1.2], "600 K": [0.79, 0.8, 0.84, 1.2], "900 K": [0.88, 0.88, 0.91, 1.2]}, "highest_power_factor_over_relaxation_time_1e10_W_per_m_K2_s": {"300 K": 6.6, "600 K": 21, "900 K": 44}, "doping_at_that_power_factor_per_cm3": {"300 K": 8e+19, "600 K": 1e+21, "900 K": 1e+21}, "seebeck_coefficient_at_that_power_factor_microvolt_per_K": {"300 K": -114, "600 K": -68, "900 K": -100}, "with_a_coefficient_of_at_least_100_microvolt_per_K": {"highest_power_factor_over_relaxation_time_1e10_W_per_m_K2_s": {"600 K": 20}, "doping_at_that_power_factor_per_cm3": {"600 K": 4e+20}, "seebeck_coefficient_at_that_power_factor_microvolt_per_K": {"600 K": -100}}, "gap_of_these_bands_eV": 1.12}, "structure": {"cell": {"a": 3.692, "b": 18.704, "c": 6.313}, "sites": [["In", "4a", 0, 0.164, 0], ["As", "4a", 0, 0.3546, 0.001], ["S", "4a", 0, 0.0803, 0.3419], ["S", "4a", 0, 0.2505, 0.6501], ["S", "4a", 0, 0.4137, 0.3225]], "relaxed_in": "r²SCAN+rVV10", "starting_structure": "a calculated one from the Alexandria database"}, "ground_state": {"method": "r²SCAN+rVV10", "program": "dft", "energy_above_hull_meV_per_atom": 40, "magnetic_order": "none"}, "notes_on_the_results": {"notes": ["The undoped crystal's own electrons and holes change the coefficient by 10 μV/K or more up to 10¹⁸ per cm³ at 900 K, and the second set's often at heavier doping and lower temperature too. Those values hang on the gap, and on giving electrons and holes the same relaxation time. r²SCAN usually makes a gap too narrow. HSE06 gives these bands a gap of 1.48 eV.", "The bands have a gap of 1.12 eV, against a gap of 1.14 eV without spin–orbit coupling.", "Within 0.3 eV of their bottom, the conduction bands have minima at Γ (one valley) and at the zone-boundary point k = (0, 1, 0) (one valley, 0.29 eV higher). Here k is in the reciprocal axes of the conventional cell. Valleys with a barrier of under 15 meV between them count as one. Where two bands cross, the interpolation can make the crossing look like a valley.", "The sums count the calculated bands' states within 1.2 eV of the band edges, with BoltzTraP2's limit on the Fermi function's argument (fd._FD_XMAX) set to 60. For the second set, our script finds the mean squared velocity at each energy in bins of 0.005 meV, on up to eight randomly shifted k-meshes.", "BoltzTraP2 interpolated the bands from 511 k-points that symmetry leaves distinct, and misses further points near the edges by about 1 meV. The crystal's lattice planes lie up to 9.4 Å apart, so each k-point near a band edge was put on a line of 16 across the zone, at right angles to those planes. As a check, the sums were repeated with lines of half as many, and with a Fourier series that is smoother from one line to the next, each time with other random shifts. That changes the given tables of Seebeck coefficients and conductivities by 2% or less, with a coefficient's size taken as at least 86 μV/K and at most 500.", "The undoped values hang on the gap, and the coefficient above all on the assumption that electrons and holes have the same relaxation time. At 600 K they hold only for a perfect crystal, since a real one's defects can outnumber so few carriers. At 300 K so few carriers cross the gap that they aren't given.", "The highest power factor is sought among the dopings of 10¹⁷ to 10²¹ per cm³ that give the coefficient the carriers' own sign, and leave the Fermi level within 0.5 eV of the gap. At 600 and 900 K it is still rising at one of those limits. At 600 K its coefficient is under 100 μV/K in size, so the carriers' own conduction of heat would leave a poor thermoelectric."]}, "run_times": {"this_property": ["r²SCAN single point, 2 runs (10 atoms): 10 s (40 k-points) and 15 s (200 k-points) on 4 vCPUs (AMD EPYC).", "r²SCAN single point with band energies, 3 runs (10 atoms, 40 k-points): from 10 s (bands at 8 k-points) to 21 s (bands at 63 k-points) on 4 vCPUs (AMD EPYC), summing to 45 s.", "r²SCAN+SOC single point with band energies, 3 runs (10 atoms, 40 k-points): from 21 s (bands at 42 k-points) to 45 s (bands at 147 k-points) on 16 vCPUs (AMD EPYC), summing to 1.8 min.", "r²SCAN+SOC single point with band energies, 2 runs (10 atoms, 40 k-points, bands at 128 k-points): 2.9 to 5.4 min each on 4 vCPUs (Intel Xeon).", "BoltzTraP2, band interpolation and Boltzmann transport, 3 runs (10 atoms, 16 bands): from 13 s to 22 s (both of those: 511 irreducible k-points) on 4 vCPUs (AMD EPYC), summing to 55 s.", "BoltzTraP2, band interpolation and search for valleys (10 atoms, 16 bands, 261 irreducible k-points): 4 s on 4 vCPUs (AMD EPYC).", "Together these used 71 vCPU-minutes."]}}